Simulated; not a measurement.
{"formula": "Cs2Rb3KI6", "space_group": "C2/m", "property": "lattice thermal conductivity", "of": {"temperature_K": 600}, "method": {"name": "the phonons' Boltzmann equation with three-phonon, four-phonon and isotope scattering, and wave-like tunnelling between branches, on forces from r²SCAN+rVV10", "program": "The DFT code, phono3py 4.13 and FourPhonon 1.3, with our own scripts for the force constants", "known_error": "In our tests near 300 K, some in PBEsol, crystals that were too anharmonic for this method or had imaginary modes came out at 0.3 to 4 times the measured value."}, "notes": ["Cs and Rb are ordered here on sites with like surroundings, over which a real sample may mix them at random. The conductivity is the ordered model's. Scattering by disorder is left out, so the disordered alloy's may be several times lower, above all where it mixes unlike masses.", "An element's sites are numbered in the order in which the structure lists them.", "Wavevectors q are in the reciprocal axes of the conventional cell.", "The values leave out spin–orbit coupling.", "The remaining notes are on the crystal's structure and ground state.", "The gap of a halide in r²SCAN+rVV10 is typically 25 to 35% too narrow, by our tests.", "With spin–orbit coupling a gap in r²SCAN+rVV10 is usually too narrow, so it needn't be nearer the real one than the gap without."], "caution": "Some of these results are doubtful; see the notes after them.", "values": {"conductivity_W_per_m_K": null}, "structure": {"cell": {"a": 22.754, "b": 5.212, "c": 10.479, "beta": 103.27}, "sites": [["Cs", "4i", 0.3349, 0, 0.1672], ["Rb", "2a", 0, 0, 0], ["Rb", "4i", 0.3311, 0, 0.6627], ["K", "2c", 0, 0, 0.5], ["I", "4i", 0.1636, 0, 0.0942], ["I", "4i", 0.1628, 0, 0.5724], ["I", "4i", 0.4954, 0, 0.7392]], "relaxed_in": "r²SCAN+rVV10", "starting_structure": "a calculated one from the Alexandria database"}, "ground_state": {"method": "r²SCAN+rVV10", "program": "dft", "energy_above_hull_meV_per_atom": 22, "magnetic_order": "none"}, "notes_on_the_results": {"notes": ["The conductivity isn't settled, since in displacements as large as thermal motion's at 600 K the cubic forces are 49.6% of the harmonic ones, and we trust force constants of the lattice at rest only up to 30%. The fitted force constants give no imaginary phonon.", "Its phonons' widths are on average 18.1% of their frequencies, counting none as over 100%, where we trust this perturbation theory only up to 8%. Without four-phonon scattering, whose calculated rates are unsure once they are so high, the mean width would be 6.0%. The solution itself came to 0.55 W/(m K), as a mean over directions. That and the figures below may be far off, and count as no values. In our tests, crystals that were too anharmonic mostly came out at 0.4 to 0.9 times their measured conductivities, but CuI at 4 times. The force constants were fitted to the forces in 118 randomly displaced supercells, with Born charges found by perturbation theory with r²SCAN.", "By direction, the solution came to 0.52 W/(m K) along a, 0.56 along b and 0.57 along c.", "The heat capacity is 0.82 MJ/(m³ K). In displacements as large as classical thermal motion's, the cubic forces are 50% of the harmonic ones. The strongest bonds set that figure, which says little of a loosely held atom. Over all the modes, most of which carry little heat, the phonons' widths are on average 18.1% of their frequencies, and would be 6.0% without four-phonon scattering. Four-phonon collisions make 33% of the scattering of those that carry the heat.", "Half of the heat is carried by phonons below 24 cm⁻¹, and nine tenths below 49, in a spectrum that reaches 111. Half is carried by free paths of over 4.7 nm, in modes that hold 4.8% of the heat capacity. Half is carried by phonons that are faster than 1.5 km/s, and half by those that live longer than 3.0 ps. These medians follow whichever modes still carry the heat, so more scattering can raise them.", "By frequency, in steps of 10 cm⁻¹ from zero, the shares of the heat are 9, 26, 33, 16, 7 and 5%, with 3% above 60. By branch, counted from the lowest at each wavevector, the first 6 carry 20, 18, 14, 9, 6 and 5%, and the other 30 together 26%.", "These are the 8 modes with the largest shares of the heat on this mesh of 630 wavevectors, each with its number of equivalent wavevectors, its frequency, speed and lifetime, and their joint share: branch 2 at q = (0, 1/15, 1/7), ×4, 6 cm⁻¹, 1.6 km/s, 24 ps, 1.1%; branch 1 at q = (0, 1/15, 0), ×2, 4 cm⁻¹, 0.87 km/s, 130 ps, 1.0%; branch 1 at q = (0, 1/15, 1/7), ×4, 6 cm⁻¹, 0.87 km/s, 67 ps, 0.9%; branch 1 at q = (0, 0, 1/7), ×2, 5 cm⁻¹, 1.9 km/s, 22 ps, 0.8%; branch 1 at q = (1/3, 1/15, −1/7), ×4, 7 cm⁻¹, 0.86 km/s, 59 ps, 0.8%; branch 2 at q = (1/3, 0, 0), ×2, 4 cm⁻¹, 0.78 km/s, 110 ps, 0.8%; branch 1 at q = (1/3, 0, 0), ×2, 4 cm⁻¹, 0.79 km/s, 110 ps, 0.8%; branch 3 at q = (0, 0, 1/7), ×2, 11 cm⁻¹, 2.3 km/s, 10 ps, 0.6%. The modes nearest Γ also stand for the longer waves that the mesh misses, so their shares, and those of the lowest frequencies, depend on the mesh. The four-phonon rates are sampled at random, so the lifetime and share of a mode that is scattered mostly that way can be far off.", "It would be 44% higher without four-phonon scattering, the same with one isotope of each element, and the same by relaxation times. Tunnelling between modes gives 33% of it, or 0.18 W/(m K), which is left out of the shares of the heat above. Our own correction for the longest sound waves, which phono3py's mesh samples poorly, gives 3% of the conductivity. In grains of 100 nm, whose walls scatter every phonon, it is 0.52 W/(m K), or 95% as much. That includes 0.18 W/(m K) of tunnelling, which was calculated again with the walls' scattering added to the modes' widths. Of the heat in those grains, tunnelling aside, half is carried below 25 cm⁻¹ and nine tenths below 49, and the lowest three branches carry 50%. With tunnelling, the conductivity within such a grain is 0.49 W/(m K) along a, 0.53 along b and 0.54 along c. Tunnelling isn't calculated again for the mean values without four-phonon scattering and with one isotope of each element, but is held at 0.18 W/(m K).", "By the fitted force constants, the lowest optical mode at Γ is 17 cm⁻¹, moving the atoms mostly along b, with 54% of its kinetic energy on I (29% on I1 and 25% on I2), 30% on Cs and 16% on Rb (16% on Rb2); and the lowest mode of the waves that double the cell, at the zone-boundary point q = (1, 0, 0), is 11 cm⁻¹, moving the atoms mostly along b, with 61% of its kinetic energy on I (33% on I3 and 14% on I1), 20% on Rb (11% on Rb1) and 15% on Cs. Under 40 cm⁻¹ the fit can be off by tens of cm⁻¹, and can hide a weak instability. A mode can be low because its atoms are heavy, so these shares needn't show which atom is held most loosely.", "At 600 K its phonons are strongly damped. Heat then also shifts their frequencies, which is left out, and can change the value by a third or more.", "A separate calculation of its harmonic spectrum, by frozen waves, found no imaginary mode at its own wavevectors."]}, "run_times": {"this_property": ["Drawing of randomly displaced supercells: 1 s on 4 vCPUs (AMD EPYC).", "r²SCAN+rVV10 single point, 88 runs: from 6 s (36 atoms, 3 k-points) to 64 s (60 atoms, 3 k-points) on 16 vCPUs, summing to 27 min.", "r²SCAN+rVV10 single point, 34 runs: from 13 s (36 atoms, 1 k-point) to 45 s (48 atoms, 1 k-point) on 4 vCPUs (Intel Xeon), summing to 14 min.", "r²SCAN DFPT permittivity and Born charges with their ground state (12 atoms, 25 k-points, further k-points of its own for the field's response): 30 s on 16 vCPUs (Intel Xeon).", "phono3py and FourPhonon, phonon Boltzmann transport with three-phonon scattering and randomly sampled four-phonon processes, after a fit of force constants to given forces (12 atoms, 630 three-phonon q-points): 4.7 min on 16 vCPUs (AMD EPYC).", "Together these used 9.5 vCPU-hours."]}}